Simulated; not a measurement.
{"formula": "Rb4Fe2O5", "space_group": "C2/c", "property": "lattice thermal conductivity", "of": {"temperature_K": 600}, "method": {"name": "the phonons' Boltzmann equation with three-phonon, four-phonon and isotope scattering but none by spins, and wave-like tunnelling between branches, on forces from r²SCAN+U", "program": "The DFT code, phono3py 4.13 and FourPhonon 1.3, with our own scripts for the force constants", "known_error": "In our tests near 300 K, some in PBEsol, crystals that were too anharmonic for this method or had imaginary modes came out at 0.3 to 4 times the measured value."}, "notes": ["The crystal is taken as perfectly ordered, and any mixing of its elements on one kind of site, as in a solid solution, would usually lower the conductivity, and greatly if their masses differ widely.", "The forces are those of the antiferromagnetic state that was calculated, at 0 K. Heat that the spins carry is left out, and so is their scattering of phonons. That scattering would lower the lattice's part, above all where the spins are disordered. In our test at 300 K, MnF₂, MnO and MnTe, and NiO and Fe₂O₃ with a U, came out at 0.7 to 1.4 times their measured conductivities, but Cr₂O₃ at 3.4 times.", "An element's sites are numbered in the order in which the structure lists them.", "Wavevectors q are in the reciprocal axes of the conventional cell.", "The remaining notes are on the crystal's structure and ground state.", "In our tests on oxides, the gap in r²SCAN with a U missed measured ones by 0.5 eV on average, and was about as often too wide as too narrow.", "r²SCAN+U can choose the wrong magnetic order, or give one to a crystal that really has none."], "caution": "Some of these results are doubtful; see the notes after them.", "structure": {"cell": {"a": 7.122, "b": 17.53, "c": 7.255, "beta": 104.42}, "sites": [["Rb", "4e", 0, 0.0216, 0.25], ["Rb", "4e", 0, 0.4632, 0.25], ["Rb", "8f", 0.1466, 0.3211, 0.6133], ["Fe", "8f", 0.1494, 0.1549, 0.9032], ["O", "4c", 0.25, 0.25, 0], ["O", "8f", 0.1284, 0.1481, 0.6324], ["O", "8f", 0.2172, 0.4228, 0.9578]], "relaxed_in": "r²SCAN+U (U = 2.5 eV on Fe)", "starting_structure": "a calculated one from the Materials Project"}, "values": {"conductivity_W_per_m_K": null}, "ground_state": {"method": "r²SCAN+U", "program": "dft", "energy_above_hull_meV_per_atom": 0, "magnetic_order": "antiferromagnetic"}, "notes_on_the_results": {"notes": ["The conductivity isn't settled, since in displacements as large as thermal motion's at 600 K the cubic forces are 30.3% of the harmonic ones, and we trust force constants of the lattice at rest only up to 30%. The fitted force constants give no imaginary phonon.", "Its phonons' widths are on average 16.7% of their frequencies, counting none as over 100%, where we trust this perturbation theory only up to 8%. Without four-phonon scattering, whose calculated rates are unsure once they are so high, the mean width would be 10.3%. The solution itself came to 0.65 W/(m K), as a mean over directions. That and the figures below may be far off, and count as no values. In our tests, crystals that were too anharmonic mostly came out at 0.4 to 0.9 times their measured conductivities, but CuI at 4 times. The force constants were fitted to the forces in 70 randomly displaced supercells, with Born charges found by perturbation theory with PBEsol+U, on the crystal as relaxed in that, with a U of 3.5 eV on Fe.", "By direction, the solution came to 0.60 W/(m K) along a, 0.61 along b and 0.67 along c, and its principal values are 0.53, 0.61 and 0.80. The lowest lies 30° from a.", "The heat capacity is 1.99 MJ/(m³ K). In displacements as large as classical thermal motion's, the cubic forces are 30% of the harmonic ones. The strongest bonds set that figure, which says little of a loosely held atom. Over all the modes, most of which carry little heat, the phonons' widths are on average 16.7% of their frequencies, and would be 10.3% without four-phonon scattering. Four-phonon collisions make 30% of the scattering of those that carry the heat.", "Half of the heat is carried by phonons below 34 cm⁻¹, and nine tenths below 335, in a spectrum that reaches 760 and whose widest gap runs from 415 to 474. Half is carried by free paths of over 2.2 nm, in modes that hold 1.0% of the heat capacity. Half is carried by phonons that are faster than 1.9 km/s, and half by those that live longer than 1.1 ps. These medians follow whichever modes still carry the heat, so more scattering can raise them.", "By frequency, in steps of 100 cm⁻¹ from zero, the shares of the heat are 72, 7, 8, 5, 1 and 2%, with 5% above 600. By branch, counted from the lowest at each wavevector, the first 6 carry 20, 26, 13, 2, 2 and 1%, and the other 60 together 35%.", "These are the 8 modes with the largest shares of the heat on this mesh of 294 wavevectors, each with its number of equivalent wavevectors, its frequency, speed and lifetime, and their joint share: branch 3 at q = (0, 1/3, 0), ×2, 25 cm⁻¹, 3.9 km/s, 7.3 ps, 4.7%; branch 2 at q = (1/7, 0, 0), ×2, 17 cm⁻¹, 2.9 km/s, 8.2 ps, 3.1%; branch 2 at q = (0, 0, 1/7), ×2, 17 cm⁻¹, 2.8 km/s, 8.7 ps, 3.1%; branch 1 at q = (0, 1/3, 1/7), ×4, 20 cm⁻¹, 2.5 km/s, 5.5 ps, 2.6%; branch 3 at q = (0, 0, 1/7), ×2, 24 cm⁻¹, 3.4 km/s, 4.8 ps, 2.5%; branch 2 at q = (0, 1/3, 1/7), ×4, 21 cm⁻¹, 2.2 km/s, 6.0 ps, 2.2%; branch 2 at q = (1/7, 1/3, −1/7), ×4, 25 cm⁻¹, 2.4 km/s, 5.0 ps, 2.1%; branch 1 at q = (1/7, 1/3, 0), ×4, 19 cm⁻¹, 2.1 km/s, 5.7 ps, 1.9%. The modes nearest Γ also stand for the longer waves that the mesh misses, so their shares, and those of the lowest frequencies, depend on the mesh. The four-phonon rates are sampled at random, so the lifetime and share of a mode that is scattered mostly that way can be far off.", "It would be 20% higher without four-phonon scattering, the same with one isotope of each element, and the same by relaxation times, which treat every collision as resisting the flow. Tunnelling between modes gives 60% of it, or 0.39 W/(m K), which is left out of the shares of the heat above. Our own correction for the longest sound waves, which phono3py's mesh samples poorly, gives 6% of the conductivity. In grains of 100 nm, whose walls scatter every phonon, it is 0.63 W/(m K), or 97% as much. That includes 0.39 W/(m K) of tunnelling, which was calculated again with the walls' scattering added to the modes' widths. Of the heat in those grains, tunnelling aside, half is carried below 37 cm⁻¹ and nine tenths below 347, and the lowest three branches carry 56%. With tunnelling, the conductivity within such a grain is 0.58 W/(m K) along a, 0.59 along b and 0.64 along c. Tunnelling isn't calculated again for the mean values without four-phonon scattering and with one isotope of each element, but is held at 0.39 W/(m K).", "By the fitted force constants, the lowest optical mode at Γ is 33 cm⁻¹, moving the atoms mostly along c, with 90% of its kinetic energy on Rb (78% on Rb1); and the lowest mode of the waves that double the cell, at q = (1/2, 1/2, 1/2), is 23 cm⁻¹, with 61% of its kinetic energy on Rb (31% on Rb3 and 24% on Rb1), 22% on Fe and 18% on O. Under 40 cm⁻¹ the fit can be off by tens of cm⁻¹, and can hide a weak instability. A mode can be low because its atoms are heavy, so these shares needn't show which atom is held most loosely.", "At 600 K its phonons are strongly damped. Heat then also shifts their frequencies, which is left out, and can change the value by a third or more.", "A separate calculation of its harmonic spectrum, by frozen waves, found no imaginary mode at its own wavevectors.", "The remaining notes are on the crystal's structure and ground state.", "Learned potentials relaxed some other structures of this formula and put them higher, and DFT didn't calculate them, so one may still be lower."]}, "run_times": {"this_property": ["Drawing of randomly displaced supercells: 2 s on 4 vCPUs (AMD EPYC).", "r²SCAN+U single point, 74 runs (spin-polarised): from 16 s (66 atoms, 4 k-points) to 66 s (110 atoms, 4 k-points) on 16 vCPUs (AMD EPYC), summing to 41 min.", "PBEsol+U single point (22 atoms, 24 k-points, spin-polarised): 32 s on 4 vCPUs (AMD EPYC).", "PBEsol+U single point (22 atoms, 108 k-points, spin-polarised): 38 s on 16 vCPUs (AMD EPYC).", "PBEsol+U relaxation (22 atoms, 24 k-points, spin-polarised, 5 steps): 21 s on 16 vCPUs (AMD EPYC).", "PBEsol+U single point with band energies, 2 runs (22 atoms, 108 k-points, spin-polarised): 43 s (bands at 27 k-points) and 57 s (bands at 81 k-points) on 16 vCPUs (AMD EPYC).", "PBEsol+U DFPT permittivity and Born charges with their ground state (22 atoms, 36 k-points, further k-points of its own for the field's response, spin-polarised): 63 s on 16 vCPUs (AMD EPYC).", "phono3py and FourPhonon, phonon Boltzmann transport with three-phonon scattering and randomly sampled four-phonon processes, after a fit of force constants to given forces (22 atoms, 294 three-phonon q-points): 7.4 min on 16 vCPUs (AMD EPYC).", "Together these used 14 vCPU-hours."]}}